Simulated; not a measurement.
{"formula": "Pd4Cu3Au2", "space_group": "C2/m", "property": "Mössbauer parameters", "of": {"nucleus": "197Au"}, "method": {"name": "r²SCAN", "program": "dft", "known_error": "Those of linear gold(I) were 11 to 38% too small, and those of square-planar gold(III) up to 1.9 mm/s off, most of all where the measured one is near zero."}, "notes": ["Spin–orbit coupling is left out, which can move the gradients at and beside Au. In our tests it moved some heavy elements' by next to nothing, and Bi's in Bi₂Se₃ by over half.", "Where the asymmetry is near 1, the signs and Vzz's axis say little."], "structure": {"cell": {"a": 8.652, "b": 3.934, "c": 8.12, "beta": 109.9}, "sites": [["Pd", "4i", 0.0155, 0, 0.3425], ["Pd", "4i", 0.3381, 0, 0.1124], ["Cu", "2a", 0, 0, 0], ["Cu", "4i", 0.3418, 0, 0.4427], ["Au", "4i", 0.3232, 0, 0.7673]], "relaxed_in": "r²SCAN", "starting_structure": "a calculated one from the Alexandria database"}, "values": {"sites": {"Au": {"isomer_shift_mm_per_s": null, "quadrupole_splitting_mm_per_s": -0.65, "Vzz_1e21_V_per_m2": -5.44, "asymmetry": 0.91, "Vzz_axis": "at 83° to its shortest bond (to Cu)"}}}, "ground_state": {"method": "r²SCAN", "program": "dft", "energy_above_hull_meV_per_atom": 23, "magnetic_order": "none"}, "notes_on_the_results": {"notes": ["The parameters are for atoms at rest. Velocities are for the γ ray of 77.3 keV. The splitting has the sign of eQVzz, for the ground level's tabulated quadrupole moment Q of +547 mb (Stone, IAEA, INDC(NDS)-0833, 2021).", "At Au the isomer shift comes out as +1.63 mm/s.", "By Löwdin's projections in the DFT code, Au's d orbitals hold 9.73 electrons, and dxy + dx²−y² − (dxz + dyz)/2 − dz² is 0.00, with z along the axis of Vzz. These counts move charge from anions to cations, so they compare only between sites with like neighbours, and to about 0.03 electron. A positive imbalance makes Vzz more positive, but uneven p orbitals, which aren't counted, often outweigh it.", "The isomer shift is against a source in Pt, from the density at the nucleus by a straight line that is fitted to the measured shifts of 12 sites. It misses those by nearly a fifth of their range, so the shift isn't given as a value."]}, "run_times": {"this_property": ["r²SCAN single point with electric field gradients (9 atoms, 3,267 k-points): 33 s on 16 vCPUs (Intel Xeon).", "r²SCAN single point with electric field gradients on a coarser k-mesh as a check (9 atoms, 1,512 k-points): 2.6 min on 4 vCPUs (Intel Xeon).", "r²SCAN single point (9 atoms, 675 k-points): 26 s on 16 vCPUs (AMD EPYC).", "Together these used 26 vCPU-minutes."]}}